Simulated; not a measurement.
{"formula": "CaYIn2", "space_group": "P4/mmm", "property": "relaxed structure and formation energy", "method": {"name": "r²SCAN", "program": "dft", "known_error": "On alloys and other crystals with few anions or none in our tests, it missed measured formation enthalpies by 0.05 eV per atom and volumes by 1.5% on average. Its competing phases and elements may have used one too. Put on one zero, their energies agreed within 0.13 meV per atom in nine of ten, but about one magnetic run in fifty ended in another state."}, "notes": ["A learned potential took the relaxation's first steps, and DFT finished it. No distortion of lower symmetry was looked for, except any that an order of spins or orbitals brings, so the crystal may be unstable against one.", "The hull is built from a list of measured and predicted phases of these elements, in the same method. Most of those were relaxed by a learned potential and then loosely by DFT, which in a few left the potential's cell as it was.", "In our tests the cohesive energies of 22 transition metals missed by 0.4 eV per atom on average, and a compound carries its elements' errors in proportion.", "The states at the Fermi level are averaged over about 0.1 eV.", "The formation energy is relative to fcc Ca, hcp Y (ferromagnetic in r²SCAN, unlike the real metal; the moments lower that metal by about 40 meV per Y atom) and tetragonal In."], "caution": "Some of these results are doubtful; see the notes after them.", "structure": {"cell": {"a": 3.765, "c": 7.705}, "sites": [["Ca", "1a", 0, 0, 0], ["Y", "1b", 0, 0, 0.5], ["In", "2h", 0.5, 0.5, 0.2557]], "relaxed_in": "r²SCAN", "before_relaxation": {"source": "a calculated one from the Alexandria database", "space_group": "P4/mmm", "cell": {"a": 3.793, "c": 7.678}, "sites": [["Ca", "1a", 0, 0, 0], ["Y", "1b", 0, 0, 0.5], ["In", "2h", 0.5, 0.5, 0.2559]]}}, "values": {"formation_energy_eV_per_atom": -0.594, "energy_above_hull_meV_per_atom": 9, "cohesive_energy_eV_per_atom": 3.34, "band_gap_eV": 0.0, "states_at_fermi_level_per_eV_per_atom": 0.47, "unenhanced_sommerfeld_coefficient_mJ_per_K2_per_mol_of_atoms": 1.12, "density_g_per_cm3": 5.45, "volume_Å3_per_atom": 27.31, "magnetic_order": "none", "dimensions_of_bonding": 3, "is_polar": false, "nearest_neighbours_Å": {"Y–In": 3.26, "Ca–In": 3.31}, "neighbours": {"Ca": "8 In at 3.31 Å, 4 Ca at 3.77 Å and 2 Y at 3.85 Å", "Y": "8 In at 3.26 Å, 4 Y at 3.77 Å and 2 Ca at 3.85 Å", "In": "4 Y at 3.26 Å and 4 Ca at 3.31 Å"}, "shortest_distances_of_other_pairs_Å": {"In–In": 3.76}, "lowest_mixture_of_other_formulas": [{"formula": "CaIn", "space_group": "I4/mmm", "share_of_atoms": 0.5, "formation_energy_eV_per_atom": -0.586, "structure_is_from": "the Materials Project"}, {"formula": "YIn", "space_group": "Cmcm", "share_of_atoms": 0.5, "formation_energy_eV_per_atom": -0.621, "structure_is_by_analogy": true}], "energy_above_that_mixture_meV_per_atom": 9}, "notes_on_the_results": {"notes": ["The YIn in the mixture lies 17 meV per atom below a measured form, which is in space group Pm-3m (COD 1539397).", "Learned potentials relaxed some other structures of this formula and put them higher, and DFT didn't calculate them, so one may still be lower.", "No lower state came from starting with parallel or opposed spins."]}, "run_times": {"relaxation_and_ground_state": ["The learned potential PET-MAD, first guess at the structure, which DFT may not use (4 atoms): 10 s on 4 vCPUs (AMD EPYC).", "r²SCAN single point, 11 runs: from 6 s (4 atoms, 294 k-points, light settings) to 17 s (8 atoms, 192 k-points, spin-polarised, light settings) on 4 vCPUs (AMD EPYC), summing to 1.7 min.", "r²SCAN relaxation (4 atoms, 384 k-points, 4 steps): 11 s on 4 vCPUs (AMD EPYC).", "r²SCAN relaxation (4 atoms, 1,960 k-points, 5 steps): 10 s on 16 vCPUs (AMD EPYC).", "r²SCAN single point with band energies (4 atoms, 432 k-points, bands at 205 k-points): 18 s on 4 vCPUs (AMD EPYC).", "Together these used 12 vCPU-minutes."]}}